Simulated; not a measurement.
{"formula": "Sr2Zn2O2SeS", "space_group": "P3m1", "property": "point defect", "of": {"defect": "F on Se's site"}, "method": {"name": "r²SCAN supercell at one k-point, searched from several starting structures in PBEsol, corrected for its size, and set against HSE06's band edges", "program": "VASP 6.6.1, with our DFT code for the band edges and the permittivity, and pydefect 0.10.1 for the correction"}, "notes": ["Charges from +1 to −3 were calculated, in a supercell of 56 atoms whose images lie 10.5 Å apart. There, at one mean-value k-point, away from Γ, VASP relaxed 20 defect structures with PBEsol, and then, with r²SCAN, the best at each charge that the defect held. A relaxation stops, often at its first step in the second functional, once it is predicted to gain under 4 meV more in the first or 8 meV in the second, and that gain is counted. One that runs out of steps may have up to 50 meV left. The size correction (after Kumagai and Oba) uses a static permittivity of 9.2 to 10.9 by axis.", "F₂ and O₂ are taken as no richer than at 1000 K and 1 bar, and all else is at 0 K.", "The remaining notes are on the crystal's structure and ground state.", "The gap in r²SCAN is typically 20 to 30% too narrow, by our tests."], "caution": "Some of these results are doubtful; see the notes after them.", "values": {"host_band_gap_eV": 3.1, "stable_charges": [1, -1], "further_charges_may_be_stable": true, "transition_levels": [{"charges": "+1/-1", "above_valence_band_eV": 2.18, "below_conduction_band_eV": 0.92}], "formation_energy_with_fermi_level_at_valence_band_top_eV": {"+1": 0.0, "-1": 4.37, "-2": 7.77}, "formation_energy_with_fermi_level_in_mid_gap_eV": 1.55, "growth_for_these_energies": {"favours_the_defect": "most", "chemical_potentials_from_elements_at_0_K_eV": {"F": -4.98, "Se": -1.99}, "in_equilibrium_with": ["solid ZnO from the Materials Project", "solid SrSe from the Materials Project", "solid SrF₂ from the Materials Project", "solid Sr₄Zn₅₁ from the Materials Project", "solid SrZnO₂ from the Materials Project"]}}, "structure": {"cell": {"a": 3.968, "c": 11.684}, "sites": [["Sr", "1a", 0, 0, 0], ["Sr", "1b", "1/3", "2/3", 0.4887], ["Zn", "1c", "2/3", "1/3", 0.2643], ["Zn", "1c", "2/3", "1/3", 0.7754], ["O", "1c", "2/3", "1/3", 0.4257], ["O", "1c", "2/3", "1/3", 0.9369], ["Se", "1a", 0, 0, 0.6931], ["S", "1b", "1/3", "2/3", 0.1945]], "relaxed_in": "r²SCAN", "starting_structure": "a calculated one from the Open Quantum Materials Database"}, "ground_state": {"method": "r²SCAN", "program": "our DFT code", "energy_above_hull_meV_per_atom": 3, "magnetic_order": "none"}, "notes_on_the_results": {"notes": ["Aligned by the mean electrostatic potential, HSE06's valence-band top lies 0.39 eV below r²SCAN's, and its conduction-band bottom 0.18 eV above r²SCAN's, whose gap is 2.53 eV with the supercell's settings. Unless it is said below, a deep level stays put while those edges move, so its depth changes by that edge's shift.", "The level (+1/−1) is where those two charges cross, but the charge 0 may be stable between them, since the search for a trapped electron found only one that has at most a quarter of its orbital on any one atom, and whose depth this method can't give. Such a carrier can still be a small polaron that one atom shares with its neighbours. By r²SCAN or r²SCAN+rVV10, with the self-interaction taken out, most that we examined had over two thirds of their orbital on seven atoms. The charge of −1 may not be stable at all, since the state at a charge of 0 may lie lower.", "At a charge of +1, it has 3 Sr at 2.52 Å, where Se had 3 Zn at 2.48 Å and 3 Sr at 3.31 Å (of which 3 Zn are now 3.45 Å away), and lies 1.0 Å off the site. At a charge of −1, it has 3 Sr at 2.42 Å and 3 O at 2.95 Å, where Se had 3 Zn at 2.48 Å and 3 Sr at 3.31 Å (of which 3 Zn are now 3.03 Å away), and lies 1.5 Å off the site.", "These energies put the crystal 3 meV per atom above its competing phases of other formulas, which is within the functional's error, so it is taken as level with them, which narrows the chemical potentials' range or fixes them.", "These further numbers aren't settled. A state at a charge of 0 isn't counted, since a carrier might trap itself more deeply. If it is counted, then by r²SCAN's own states, at +1, 0, −1, −2 and −3, the metastable (+1/0) lies 0.51 eV below the conduction-band bottom. At a charge of 0 the search for a trapped electron found one that is bound by 0.86 eV, but only 22% of it lies on its leading atom. The distortion that traps the electron costs 1.36 eV, so that its light would peak at 0.88 eV.", "With the Fermi level at the valence-band top, the formation energy is 11.59 eV at a charge of −3. By these runs that charge is never stable, and in a larger cell the defect may not keep it.", "Only the nearest neighbours are listed, so longer bonds may be left out. HSE06 often makes so wide a gap too narrow, by a few tenths of an eV or, in the widest, by over 2 eV, so levels may lie further from one edge or both than is given, and one just inside the true gap may be missed. The edges' error also passes into the formation energies of charged states, and of those with a shallow or localised carrier."], "on_the_method": {"known_error": "Twenty donors' levels were 0.15 eV from measured ones on average, but the seven deeper than 0.1 eV were 0.4 off and the worst 1.4; formation energies were 0.5 eV off for Schottky and Frenkel pairs, nearly all in halides, and a like calculation of neutral oxygen vacancies was 0.8 eV off."}}, "run_times": {"this_property": ["Our DFT code, r²SCAN single point (8 atoms, 72 k-points): 7 s on 4 vCPUs (AMD EPYC).", "Our DFT code, HSE06 single point (8 atoms, 72 k-points): 36 s on 16 vCPUs (AMD EPYC).", "Our DFT code, r²SCAN single point with band energies (8 atoms, 144 k-points, bands at 4 k-points): 7 s on 4 vCPUs (AMD EPYC).", "Our DFT code, r²SCAN DFPT Γ-point phonons, permittivity and Born charges with their ground state (8 atoms, 144 k-points, further k-points of its own for the field's response): 40 s on 16 vCPUs (AMD EPYC).", "pydefect, finite-size charge corrections, 27 runs: 2 to 3 s each on 4 vCPUs, summing to 66 s.", "Its runs, timed or not, include those on the perfect crystal, and any on an element, but not those behind its hull of competing phases."]}}